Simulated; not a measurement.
{"formula": "YFeF5", "space_group": "C2/c", "property": "band gap and magnetic moments under pressure", "method": {"name": "r²SCAN+U (U = 2.5 eV on Fe), from cells of slightly less and more volume with the shape and atoms relaxed, at 0 K", "program": "dft", "known_error": "In our tests of r²SCAN on nine mostly stiff crystals without moments, the gap's dE/d ln V was on average 1.0 eV from the measured one and its dE/dP 7 meV per GPa, though a soft crystal's error per GPa can be many times that, and those tests say nothing of a magnet's slopes."}, "notes": ["The remaining notes are on the crystal's structure and ground state.", "In our tests on five chlorides and bromides, the gap in r²SCAN with a U was up to 1.5 eV too narrow. We have tested no fluoride, whose gap may be several eV too narrow.", "r²SCAN+U can choose the wrong magnetic order, or give one to a crystal that really has none."], "caution": "Some of these results are doubtful; see the notes after them.", "values": {"gap_slope_with_pressure_meV_per_GPa": -5.6, "gap_slope_with_log_volume_eV": 0.51, "least_direct_gap_slope_with_log_volume_eV": 0.5, "log_moment_slope_with_log_volume": 0.02, "hydrostatic_bulk_modulus_GPa": 91.7}, "structure": {"cell": {"a": 9.003, "b": 6.804, "c": 7.532, "beta": 114.16}, "sites": [["Y", "4e", 0, 0.4492, 0.25], ["Fe", "4a", 0, 0, 0], ["F", "4e", 0, 0.1238, 0.25], ["F", "8f", 0.0094, 0.3179, 0.9645], ["F", "8f", 0.2394, 0.0263, 0.6256]], "relaxed_in": "r²SCAN+U (U = 2.5 eV on Fe)", "starting_structure": "a calculated one from the Alexandria database"}, "ground_state": {"method": "r²SCAN+U", "program": "dft", "energy_above_hull_meV_per_atom": 62, "band_gap_eV": 3.64, "magnetic_order": "antiferromagnetic"}, "notes_on_the_results": {"notes": ["With 2% less and more volume (steps of 0.02 in ln V), and the shape and atoms relaxed, in the same magnetic order, the pressure changes by +1.90 and −1.77 GPa, which is a bulk modulus of 91.7 GPa. Each 1% of volume changes a by 0.31%, b by 0.40% and c by 0.34%, and the angles too.", "The r²SCAN+U gap changes by −10 meV when squeezed and by +10 meV when stretched, so dE/d ln V is 0.51 eV and dE/dP is −5.6 meV per GPa.", "The gap stays direct, so the least direct gap has nearly the same slope.", "The integral of the spin density's size, which is 0.57 μB per atom, changes by −0.04% when squeezed and by +0.04% when stretched, so d ln m/d ln V is 0.02.", "A slope of under 1 eV in the volume is within the method's error, so even its sign is unsure."]}, "run_times": {"this_property": ["r²SCAN+U relaxation in a fixed cell, 9 runs (14 atoms, 192 k-points, spin-polarised): from 26 s (1 step) to 76 s (4 steps) on 16 vCPUs (AMD EPYC), summing to 7.4 min.", "r²SCAN+U single point with band energies, 3 runs (14 atoms, 192 k-points, spin-polarised): from 23 s to 29 s (both of those: bands at 97 k-points) on 16 vCPUs (AMD EPYC), summing to 77 s.", "Together these used 2.3 vCPU-hours."]}}